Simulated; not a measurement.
{"material": "amorphous Si₅₅Mg₂₅Ta₁₁Ti₉ oxide", "family": "silicate, aluminate and oxynitride glasses", "design": {"Al": 0, "Mg": 25, "Sr": 0, "La": 0, "Y": 0, "Sc": 0, "Ta": 11, "Ti": 9, "nitrogen": 0}, "nominal_atomic_percent": {"Si": 19.61, "Mg": 8.91, "Ta": 3.92, "Ti": 3.21, "O": 64.35}, "method": "A learned potential (a NEP fitted to r²SCAN) cooled 16 melts of about 400 atoms from 3803 K at 7 K/ps in LAMMPS. Anions were kept from pairing in the melts, and any percentage of N in the name is of the anions. The densities and neighbours are the potential's, at 300 K, over the 16 that stayed amorphous. The mean coordination counts the anions around a cation, which lie within 2.7 Å of Mg, 2.1 Å of Si, 2.6 Å of Ta and 2.55 Å of Ti. The neighbours are counted in the same way. The rest are means over small cells, which the potential quenched faster. r²SCAN in the DFT code relaxed the atoms without spin, in a cell whose volume the potential had set, and HSE06 was run on the result. A gap lies between a cell's highest filled and lowest empty levels at Γ, so tail and defect states count. The formation energy is from the elements' crystals and O₂ and N₂ molecules, with no correction. The quench is many orders of magnitude faster than any real melt's, and the glass has no hydrogen or pores, so a deposited film may be denser or lighter. This composition may crystallise or unmix when it is really melted.", "check_against_measurements": {"summary": "This method's density was compared with 56 measurements on bulk silicate, aluminate and oxynitride glasses, of which 23 were new after the potential's last refit. It was 4% low on average and 11% low at worst, in the only glass with Ta, and a change between two glasses was off by 3.7% (root mean square). Only one glass had Ti, and every one with nitrogen also had Mg, Sr, Sc, Y or La. The number density is the same quantity over the known mean mass, so it has the same errors. No deposited film was compared, and nor was any gap, formation energy or coordination number.", "properties": {"density": {"bar": "met", "least_change_taken_as_resolved": "8%"}, "number density": {"bar": "met", "least_change_taken_as_resolved": "8%"}}}, "density_g_per_cm3": {"mean": 3.162, "standard_error": 0.017}, "atoms_per_nm3": {"mean": 71.524, "standard_error": 0.368}, "mean_coordination": {"mean": 4.428, "standard_error": 0.008}, "formation_energy_ev_per_atom": {"mean": -2.944, "standard_error": 0.005}, "r2scan_gap_ev": {"mean": 3.505, "standard_error": 0.163}, "hse06_gap_ev": {"mean": 4.83, "standard_error": 0.165}, "each_glass_density_g_per_cm3": [3.208, 3.081, 3.314, 3.151, 3.183, 3.1, 3.024, 3.21, 3.159, 3.228, 3.096, 3.173, 3.185, 3.181, 3.101, 3.198], "neighbours": {"Mg": {"O": {"number": 4.779, "distance_angstrom": 2.088}}, "Si": {"O": {"number": 4.005, "distance_angstrom": 1.629}}, "Ta": {"O": {"number": 5.429, "distance_angstrom": 1.98}}, "Ti": {"O": {"number": 4.815, "distance_angstrom": 1.92}}}, "small_cells": {"asked": 6, "relaxed": 6, "with_hse06": 6, "whose_relaxation_ended_early": 0, "with_crystalline_order": 0}, "run_times": ["a learned potential's quench at 7 K/ps in LAMMPS, 4 melts to a run, 4 runs (399 to 401 atoms): 4,118 to 4,153 s each on 4 vCPUs (AMD EPYC).", "a learned potential's quench of 6 small cells in LAMMPS (82 atoms): 188 s on 4 vCPUs (AMD EPYC).", "r²SCAN relaxation, 6 runs (78 to 82 atoms): 40 to 321 s each on 16 vCPUs (AMD EPYC, Intel Xeon).", "r²SCAN single point, 6 runs (78 to 82 atoms): 5 to 63 s each on 16 vCPUs (AMD EPYC, Intel Xeon).", "HSE06 single point, 6 runs (78 to 82 atoms): 12 to 20 s each on 16 vCPUs (AMD EPYC)."]}